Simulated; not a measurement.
{"formula": "NaMnCrF6", "space_group": "P321", "property": "effective masses", "method": {"name": "r²SCAN+U without spin–orbit coupling or phonons, as the bare bands' conductivity masses, averaged over each edge's carriers at 300 K", "program": "The DFT code and BoltzTraP2 26.3.1"}, "notes": ["A carrier's mass is the harmonic mean over directions.", "The distance to the next band is the least at one k-point, among the states within 0.1 eV of the edge.", "A density-of-states mass is that of one band with both spins which would hold as many carriers.", "The moments are held in their order, which a real crystal may have lost at 300 K. Another order, even of nearly the same energy, can halve or double a heavy mass.", "Values are capped at 50 mₑ. A heavier mass is only rough, and the interpolation's noise can make it far too light.", "These masses can depend strongly on the U, and with the same U two codes differed by a quarter in one of our tests. Real carriers in such a crystal may hop as small polarons, which are left out.", "The remaining notes are on the crystal's structure and ground state.", "In our tests on five chlorides and bromides, the gap in r²SCAN with a U was up to 1.5 eV too narrow. We have tested no fluoride, whose gap may be several eV too narrow.", "r²SCAN+U can choose the wrong magnetic order, or give one to a crystal that really has none."], "caution": "Some of these results are doubtful; see the notes after them.", "structure": {"cell": {"a": 8.988, "c": 4.983}, "sites": [["Na", "3e", 0.3699, 0, 0], ["Mn", "3f", 0.7014, 0, 0.5], ["Cr", "1a", 0, 0, 0], ["Cr", "2d", "1/3", "2/3", 0.4976], ["F", "6g", 0.097, 0.2011, 0.2214], ["F", "6g", 0.1305, 0.5911, 0.2858], ["F", "6g", 0.2248, 0.4595, 0.708]], "relaxed_in": "r²SCAN+U (U = 1.7 eV on Mn and 1 eV on Cr)", "starting_structure": "a measured one from the Crystallography Open Database"}, "values": {"electron_mass_mₑ": "over 50", "electron_masses_by_direction_mₑ": {"in the ab plane": "over 50", "along c": "over 50"}, "electron_density_of_states_mass_mₑ": 19, "effective_density_of_conduction_states_at_300_K_per_cm3": 2.1e+21, "conduction_bottom_at": "L", "distance_to_the_next_conduction_band_of_its_spin_eV": 0.0, "distance_to_the_conduction_bottom_of_the_other_spin_eV": 0.19, "hole_mass_mₑ": 22, "hole_masses_by_direction_mₑ": {"in the ab plane": "over 50", "along c": 7.7}, "hole_density_of_states_mass_mₑ": 9.8, "effective_density_of_valence_states_at_300_K_per_cm3": 7.6e+20, "valence_top_at": "K", "distance_to_the_next_valence_band_of_its_spin_eV": 0.0, "distance_to_the_valence_top_of_the_other_spin_eV": 0.78}, "ground_state": {"method": "r²SCAN+U", "program": "dft", "energy_above_hull_meV_per_atom": 0, "magnetic_order": "ferrimagnetic", "kind_of_order_is_decided_in_this_method": false}, "notes_on_the_results": {"notes": ["Electrons, whose edge lies at L: 240 mₑ in the ab plane and 56 along c, with a harmonic mean of 110. Their density-of-states mass, that of one band with both spins which would hold as many carriers as all their valleys do, is 18.9 mₑ. At the edge's own wavevector, the next band of its spin lies 0.02 eV higher. Among the states within 0.1 eV of the edge, that vertical distance falls to zero. The other spin's edge lies about 0.19 eV higher.", "Holes, whose edge lies at K: 260 mₑ in the ab plane and 7.74 along c, with a harmonic mean of 21.9. Their density-of-states mass, that of one band with both spins which would hold as many carriers as all their valleys do, is 9.75 mₑ. At the edge's own wavevector, the next band of its spin lies 0.18 eV lower. Among the states within 0.1 eV of the edge, that vertical distance falls to zero. The other spin's edge lies about 0.78 eV lower.", "The remaining notes are on the crystal's structure and ground state.", "The magnetic order is undecided, since the lowest states are too close to rank with confidence.", "The gap depends on the order: in r²SCAN+U and on the same k-points, another state, with opposed spins and no net moment, has a gap that is 0.10 eV wider."], "on_the_method": {"known_error": "We have no test on magnets or on bands as narrow as its electrons' and holes', whose masses depend strongly on the functional and the U, and whose real carriers often hop as small polarons."}}, "run_times": {"this_property": ["r²SCAN+U single point with band energies, 6 runs (27 atoms, 144 k-points, spin-polarised): from 33 s (bands at 31 k-points) to 2.1 min (bands at 160 k-points) on 16 vCPUs (AMD EPYC), summing to 8.9 min.", "BoltzTraP2, band interpolation and Boltzmann transport (27 atoms, 12 bands, 48 irreducible k-points): 8 s on 4 vCPUs (AMD EPYC).", "Together these used 2.4 vCPU-hours."]}}